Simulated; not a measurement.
{"formula": "Ba3InTi2O9", "space_group": "P-3m1", "property": "magnetocrystalline anisotropy and orbital moments", "method": {"name": "r²SCAN with spin–orbit coupling, by second variation with a local stand-in for r²SCAN's exchange–correlation kernel in the spins' response", "program": "dft", "known_error": "On 20 ferromagnetic metals in our tests, given their measured structures and orders, it had the measured easy direction for 15 and the anisotropy constant within a factor of two for 10, but another order can reverse its sign."}, "notes": ["These values belong to the calculated collinear order, which may well not be the real one, and another order would have others.", "The finest k-mesh has 1,944 points, with 118 empty bands and a smearing of 0.1 eV.", "An element's sites are numbered as they come in the structure.", "The remaining notes are on the crystal's structure and ground state.", "r²SCAN can give a metal moments that are too large, or that the real one lacks, and can choose the wrong order."], "caution": "The crystal's structure or ground state is in some doubt; see the notes after the results.", "values": {"anisotropy_constant_MJ_per_m3": null}, "structure": {"cell": {"a": 5.768, "c": 7.094}, "sites": [["Ba", "1a", 0, 0, 0], ["Ba", "2d", "1/3", "2/3", 0.328], ["In", "1b", 0, 0, 0.5], ["Ti", "2d", "1/3", "2/3", 0.8251], ["O", "3e", 0.5, 0, 0], ["O", "6i", 0.1742, 0.8258, 0.6789]], "relaxed_in": "r²SCAN", "starting_structure": "a calculated one from the Alexandria database"}, "ground_state": {"method": "r²SCAN", "program": "dft", "energy_above_hull_meV_per_atom": 28, "magnetic_order": "ferromagnetic", "kind_of_order_is_decided_in_this_method": false}, "notes_on_the_results": {"notes": ["None of the figures below is given as a value, since it is an oxide or a halide that comes out as a metal, which is often false and then spoils the anisotropy.", "Spin–orbit coupling is added to the collinear state by second variation. In r²SCAN the spin moments within atomic spheres are O1 0.23, O2 0.06 μB. The net spin moment gives μ₀M = 0.06 T.", "The easy axis comes out as c. Spins at right angles to it, along a, cost 0.0217 meV per magnetic atom more, so K = 0.051 MJ/m³, to within about 0.023 from the k-points and their smearing.", "Orbital moments within atomic spheres, in second variation, with the spins along c and then along a, and positive where parallel to the atom's spin: O1 0.007 and 0.005 μB.", "The remaining notes are on the crystal's structure and ground state.", "The magnetic order is undecided, since the lowest states are too close to rank with confidence.", "The ground state's Fermi level lies about 0.3 eV below a gap of about 3.1 eV, with 1 hole between them for every 15 atoms. The crystal's carriers and moments are those of holes in its anions' p bands. A functional without exact exchange spreads such holes too far, and so can a hybrid on the same symmetric structure. A real crystal would probably trap them, on single anions or in bonds between two, and not be a magnetic metal."]}, "run_times": {"this_property": ["r²SCAN single point with force-theorem magnetic anisotropy, 2 runs (15 atoms, 243 k-points, spin-polarised): 35 s and 1.7 min (1,944-point k-mesh for the non-self-consistent bands) on 16 vCPUs (AMD EPYC).", "pymatgen, Ewald sums of magnetic dipoles: 1 s on 4 vCPUs (Intel Xeon).", "Together these used 37 vCPU-minutes."]}}